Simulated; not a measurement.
{"formula": "Zr5Sn3B", "space_group": "P6_3/mcm", "property": "surface energy and work function", "of": {"face": "(0 0 0 1)", "termination": "half a plane of Zr2B, with Zr3Sn3 at 1.46 Å beneath it as cut"}, "method": {"name": "r²SCAN on a slab", "program": "dft", "known_error": "In our r²SCAN tests, work functions were 0.2 eV too low on average and up to 0.7 (37 faces of 16 crystals), and five elements' mean surface energies within 21% of measurement; compounds' are untested."}, "notes": ["The surface stress is rough: in our test on one face of a metal, it went from 0.8 to 1.9 N/m with the mesh and the thickness.", "The cut leaves half of one plane on each side, and a face that ends in a whole plane can have very different values.", "The cut breaks 22.1 Zr–Zr (2.91 to 3.68 Å), 18.9 Zr–Sn (2.99 to 3.25 Å), 4.7 Sn–Sn (3.39 Å) and 4.7 Zr–B (2.44 Å) bonds per nm², for the two new faces together.", "The slab is bare and stoichiometric. A learned potential (PET-OMat) chose its cut and starting positions, from which r²SCAN relaxed it. A reconstruction may have been missed, and no other thickness was tried.", "The values leave out spin–orbit coupling."], "values": {"surface_energy_J_per_m2": 1.65, "work_function_eV": 3.35, "tensile_surface_stress_averaged_over_directions_N_per_m": 1.1, "outer_atoms_move_out_from_slab_middle_A": {"Zr": -0.11, "B": -0.99}}, "structure": {"cell": {"a": 8.552, "c": 5.829}, "sites": [["Zr", "4d", "1/3", "2/3", 0], ["Zr", "6g", 0.2295, 0, 0.25], ["Sn", "6g", 0.6013, 0, 0.25], ["B", "2b", 0, 0, 0]], "relaxed_in": "r²SCAN", "starting_structure": "a calculated one from the Materials Project", "slab": {"atoms": 72, "thickness_A": 11.7, "surface_cell": {"a": 8.55, "b": 14.81, "gamma": 90.0}}}, "ground_state": {"method": "r²SCAN", "program": "dft", "energy_above_hull_meV_per_atom": 0, "magnetic_order": "none"}, "notes_on_the_results": {"notes": ["Relaxing forms new B–B bonds of 1.82 Å.", "Another cut of this face gives 1.71 J/m², as the mean of its two sides.", "Another cut of this face gives 1.67 J/m², as the mean of its two sides."]}, "run_times": {"this_property": ["The learned potential PET-OMat, first guess at the structure, which DFT may not use (18 atoms): 8 s on 4 vCPUs (Intel Xeon).", "The learned potential PET-OMat, screening and relaxations of candidate slabs, 3 runs (at most 112 atoms): from 69 s (1 face) to 2.7 min (12 faces) on 16 vCPUs, summing to 5.2 min.", "r²SCAN relaxation in a fixed cell (36 atoms, 35 k-points, cell with vacuum, 4 steps): 26 s on 16 vCPUs (AMD EPYC).", "r²SCAN single point, 3 runs: from 66 s (18 atoms, 640 k-points) to 2.8 min (18 atoms, 630 k-points) on 4 vCPUs, summing to 5.3 min.", "r²SCAN single point (36 atoms, 336 k-points): 3.3 min on 16 vCPUs (AMD EPYC).", "r²SCAN relaxation in a fixed cell, 4 runs (cell with vacuum): from 28 s (36 atoms, 25 k-points, 5 steps) to 2.2 min (72 atoms, 15 k-points, 6 steps) on 16 vCPUs (AMD EPYC), summing to 4.2 min.", "r²SCAN single point, 5 runs: from 18 s (18 atoms, 588 k-points) to 2.6 min (72 atoms, 28 k-points, cell with vacuum) on 16 vCPUs, summing to 5.0 min.", "Together these used 5.2 vCPU-hours.", "These runs were for 5 cuts of its faces together."]}}